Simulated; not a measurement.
{"formula": "NbSb3O8", "space_group": "Pc", "property": "effective masses", "method": {"name": "r²SCAN without spin–orbit coupling or phonons, as the bare bands' conductivity masses, averaged over each edge's carriers at 300 K", "program": "The DFT code and BoltzTraP2 26.3.1", "known_error": "We have no test on bands as narrow as its holes', whose masses depend strongly on the functional, and whose real carriers often hop as small polarons, while in our tests the electrons' masses of 12 semiconductors were 8% off HSE06's."}, "notes": ["A carrier's mass is the harmonic mean over directions.", "The distance to the next band is the least at one k-point, among the states within 0.1 eV of the edge.", "Coordinates of k are in the reciprocal axes of the conventional cell.", "The remaining notes are on the crystal's structure and ground state.", "The gap in r²SCAN is typically 20 to 30% too narrow, by our tests."], "caution": "The crystal's structure or ground state is in some doubt; see the notes after the results.", "values": {"electron_mass_mₑ": 0.68, "electron_masses_by_direction_mₑ": {"along a": 0.48, "along b": 0.62, "normal to the ab plane": 1.4}, "electron_density_of_states_mass_mₑ": 0.74, "effective_density_of_conduction_states_at_300_K_per_cm3": 1.6e+19, "conduction_bottom_at": "zone-boundary point k = (0.5, 0.5, 0)", "distance_to_the_next_conduction_band_eV": 0.31, "hole_mass_mₑ": 3.9, "hole_masses_by_direction_mₑ": {"along b": 2.5, "at 12° from c": 3.9, "at 12° from the normal to the bc plane": 9.9}, "hole_density_of_states_mass_mₑ": 6.4, "effective_density_of_valence_states_at_300_K_per_cm3": 4.1e+20, "valence_top_at": "near k = (0.13, 0, 0.12)", "distance_to_the_next_valence_band_eV": 0.0}, "structure": {"cell": {"a": 4.893, "b": 5.511, "c": 12.837, "beta": 112.31}, "sites": [["Nb", "2a", 0, 0.1232, 0], ["Sb", "2a", 0.2885, 0.2167, 0.7496], ["Sb", "2a", 0.5149, 0.3792, 0.5067], ["Sb", "2a", 0.7061, 0.2745, 0.2558], ["O", "2a", 0.1741, 0.3951, 0.9601], ["O", "2a", 0.2442, 0.1072, 0.4571], ["O", "2a", 0.3276, 0.0998, 0.1641], ["O", "2a", 0.4995, 0.3991, 0.6649], ["O", "2a", 0.5128, 0.4291, 0.3523], ["O", "2a", 0.6865, 0.0697, 0.8525], ["O", "2a", 0.7651, 0.3306, 0.0603], ["O", "2a", 0.8597, 0.1683, 0.5649]], "relaxed_in": "r²SCAN", "starting_structure": "a calculated one from the Materials Project"}, "ground_state": {"method": "r²SCAN", "program": "dft", "energy_above_hull_meV_per_atom": 3, "magnetic_order": "none"}, "notes_on_the_results": {"notes": ["The valence band comes within 0.02 eV of its top at Γ too.", "The remaining notes are on the crystal's structure and ground state.", "Learned potentials relaxed some other structures of this formula and put them higher, and DFT didn't calculate them, so one may still be lower."]}, "run_times": {"this_property": ["r²SCAN single point with band energies, 6 runs (24 atoms, 32 k-points): from 19 s (bands at 53 k-points) to 57 s (bands at 268 k-points) on 16 vCPUs (AMD EPYC), summing to 4.0 min.", "r²SCAN single point with band energies (24 atoms, 32 k-points, bands at 1 k-point): 27 s on 4 vCPUs (AMD EPYC).", "BoltzTraP2, band interpolation and Boltzmann transport (24 atoms, 6 bands, 640 irreducible k-points): 36 s on 4 vCPUs (Intel Xeon).", "Together these used 68 vCPU-minutes."]}}